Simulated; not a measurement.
{"formula": "HfTaTe4", "space_group": "P2/m", "property": "Bader charges", "method": {"name": "r²SCAN+rVV10, with Bader's analysis of the density", "program": "our DFT code", "known_error": "In our tests on over 100 crystals, our DFT code's and VASP's mean charges of an element differed by 0.01 e in the median, and by about 0.3 e at most, in perchlorates, where our DFT code's match a calculation with all the electrons."}, "notes": ["Sites are numbered by element in the order of the structure's list, and are given only where an element's atoms differ by 0.05 e or more.", "A Bader charge is not an oxidation state: in a salt it's usually smaller, and in an alloy it also counts how the atoms share the space.", "Our own script averages the atoms' charges, and gives any maximum of the density on a bond between two like atoms of a non-metal or metalloid to those atoms.", "Electrons between the atoms, as in an electride, count as an atom's unless the density has a maximum there.", "The values leave out spin–orbit coupling."], "structure": {"cell": {"a": 6.619, "b": 3.815, "c": 7.339, "beta": 107.4}, "sites": [["Hf", "1a", 0, 0, 0], ["Ta", "1e", 0.5, 0.5, 0], ["Te", "2m", 0.2547, 0, 0.7474], ["Te", "2n", 0.2578, 0.5, 0.2563]], "relaxed_in": "r²SCAN+rVV10", "starting_structure": "a calculated one from the Alexandria database"}, "values": {"mean_charges_e": {"Hf": 1.72, "Ta": 1.38, "Te": -0.78}, "charges_of_unlike_sites_e": {"Te1": -0.74, "Te2": -0.81}, "mean_basin_volumes_Å3": {"Hf": 14.6, "Ta": 16.1, "Te": 36.5}}, "ground_state": {"method": "r²SCAN+rVV10", "program": "our DFT code", "energy_above_hull_meV_per_atom": 54, "magnetic_order": "none"}, "run_times": {"this_property": ["Our DFT code, r²SCAN+rVV10 single point with Bader charges (6 atoms, 490 k-points): 16 s on 16 vCPUs (AMD EPYC)."]}}